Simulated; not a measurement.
{"formula": "TiRhPdGe", "space_group": "I-4m2", "property": "Bader charges", "method": {"name": "r²SCAN, with Bader's analysis of the density", "program": "our DFT code", "known_error": "In our tests on over 100 crystals, our DFT code's and VASP's mean charges of an element differed by 0.01 e in the median, and by about 0.3 e at most, in perchlorates, where our DFT code's match a calculation with all the electrons."}, "notes": ["A Bader charge is not an oxidation state: in a salt it's usually smaller, and in an alloy it also counts how the atoms share the space.", "Our own script averages the atoms' charges, and gives any maximum of the density on a bond between two like atoms of a non-metal or metalloid to those atoms.", "Electrons between the atoms, as in an electride, count as an atom's unless the density has a maximum there."], "caution": "The crystal's structure or ground state is in some doubt; see the notes after the results.", "structure": {"cell": {"a": 3.902, "c": 7.595}, "sites": [["Ti", "2a", 0, 0, 0], ["Rh", "2c", 0, 0.5, 0.25], ["Pd", "2d", 0, 0.5, 0.75], ["Ge", "2b", 0, 0, 0.5]], "relaxed_in": "r²SCAN", "starting_structure": "a calculated one from the Alexandria database"}, "values": {"mean_charges_e": {"Ti": 1.47, "Rh": -0.68, "Pd": -0.58, "Ge": -0.21}, "mean_basin_volumes_Å3": {"Ti": 9.4, "Rh": 16.9, "Pd": 16.2, "Ge": 15.2}}, "ground_state": {"method": "r²SCAN", "program": "our DFT code", "energy_above_hull_meV_per_atom": 78, "magnetic_order": "antiferromagnetic", "kind_of_order_is_decided_in_this_method": false}, "notes_on_the_results": {"notes": ["The remaining notes are on the crystal's structure and ground state.", "The magnetic order is undecided, since the lowest states are too close to rank with confidence. Only some starts reach its moments, and DFT often gives such a metal moments that the real one lacks, so this one's may not be real."]}, "run_times": {"this_property": ["Our DFT code, r²SCAN single point with Bader charges (8 atoms, 1,728 k-points, spin-polarised): 2.3 min on 16 vCPUs (AMD EPYC)."]}}